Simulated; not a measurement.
{"formula": "FeSc2NpO8", "space_group": "Cmmm", "property": "orbital make-up of the electronic states", "method": {"name": "r²SCAN+U (U = 2.5 eV on Fe and 1 eV on Np), with Löwdin's projections of the states", "program": "dft", "known_error": "We haven't tested it with a U on an f shell, and without a U another choice of orbitals often changes a share by 10 to 60% of itself, and typically moves a centre by 0.1 eV, or by 0.3 for an early metal's d and 0.7 for a metal's p."}, "notes": ["The DFT code projects the states on free atoms' orbitals, made orthogonal by Löwdin's method, and our own script averages over energy, so counts and shares are approximate.", "A shell's centre is the mean energy of the middle 80% of its filled states, over all its element's atoms, and its marks are the means around their 10% and 90% points. Its count includes its share of the bonds, so a formally empty shell has one too.", "What a shell has below the lowest energy that is counted, as in the 2s bands of N, O and F, is left out, so its count can be short.", "Energies are from the valence-band top, and states are counted down to −12 eV. A shell may have gaps between its marks, so its centre is a mean and needn't be a level. Weight in a distant band can pull a mark far out, and the centre too.", "The U lowers the filled states of the shell that it acts on and raises the empty ones, so these figures depend on its size.", "In reality the 5f states of Np are much changed by spin–orbit coupling and by correlation, which are left out, so their figures are only a rough guide.", "The shares of the highest filled and the lowest empty state are means over any states that are degenerate with them. Those within 0.3 eV can differ, since a flatter band nearby can outweigh that state.", "The rest of the states lies in shells that aren't named, such as most elements' outer s, or in no orbital, as between the atoms. Most metals' empty p shells aren't projected on, so their neighbours' counts and shares take in part of that weight.", "The d shells of Sc and Np are wide enough to take in part of the neighbours' states, so their weight in the filled states can be too high.", "The remaining notes are on the crystal's structure and ground state.", "In our tests on oxides, the gap in r²SCAN with a U missed measured ones by 0.5 eV on average, and was about as often too wide as too narrow.", "With spin–orbit coupling a gap in r²SCAN+U is usually too narrow, so it needn't be nearer the real one than the gap without.", "r²SCAN+U can choose the wrong magnetic order, or give one to a crystal that really has none."], "values": {"filled_shells": {"Fe 3d": {"electrons_per_atom": 5.6, "centre_eV": -5.53, "lower_mark_eV": -6.4, "upper_mark_eV": -1.6}, "Sc 3d": {"electrons_per_atom": 1.1, "centre_eV": -2.44, "lower_mark_eV": -4.3, "upper_mark_eV": -0.7}, "Np 6d": {"electrons_per_atom": 1.7, "centre_eV": -3.9, "lower_mark_eV": -4.8, "upper_mark_eV": -2.2}, "Np 5f": {"electrons_per_atom": 3.4, "centre_eV": -2.39, "lower_mark_eV": -3.7, "upper_mark_eV": -0.8}, "O 2p": {"electrons_per_atom": 4.8, "centre_eV": -2.25, "lower_mark_eV": -4.3, "upper_mark_eV": -0.5}}, "shares_within_0.3_eV_of_the_valence_band_top_percent": {"O 2p": 79, "Fe 3d": 8, "Np 5f": 4, "Sc 3d": 3, "Np 6d": 1, "the rest": 5}, "shares_within_0.3_eV_of_the_conduction_band_bottom_percent": {"Np 5f": 98, "O 2p": 2}, "shares_of_the_highest_filled_state_percent": {"O 2p": 97, "Fe 3d": 1, "Sc 3d": 1}, "shares_of_the_lowest_empty_state_percent": {"Np 5f": 99, "O 2p": 1}}, "structure": {"cell": {"a": 6.608, "b": 6.871, "c": 6.443}, "sites": [["Fe", "2a", 0, 0, 0], ["Sc", "4l", 0, 0.5, 0.2316], ["Np", "2d", 0, 0, 0.5], ["O", "4g", 0.2947, 0, 0], ["O", "4h", 0.2997, 0, 0.5], ["O", "8n", 0, 0.1889, 0.2581]], "relaxed_in": "r²SCAN+U (U = 2.5 eV on Fe and 1 eV on Np)", "starting_structure": "a calculated one from the Alexandria database"}, "ground_state": {"method": "r²SCAN+U", "program": "dft", "energy_above_hull_meV_per_atom": 110, "magnetic_order": "antiferromagnetic"}, "run_times": {"this_property": ["r²SCAN+U single point with density of states (24 atoms, 72 k-points, 648-point k-mesh for the density of states, spin-polarised): 2.2 min on 16 vCPUs (Intel Xeon)."]}}